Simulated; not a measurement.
{"formula": "KCeTe2", "space_group": "R-3m", "property": "electric field gradients and quadrupole couplings", "method": {"name": "r²SCAN+rVV10", "program": "dft", "known_error": "In our tests on 74 crystals, none a known magnet or with a U, 83 quadrupole couplings lay typically 10% from the measured ones, but small ones can be far off, and in four salts with nearly degenerate d orbitals Fe's Mössbauer splittings were mostly 1.6 to 3 times too large."}, "notes": ["The gradients are for atoms at rest. Vzz is the tensor's principal value of largest size. A coupling is the size of eQVzz/h, for the isotope's tabulated quadrupole moment Q (Stone, IAEA, INDC(NDS)-0833, 2021).", "Spin–orbit coupling is left out, which can move the gradients at and beside Ce and Te. In our tests it moved some heavy elements' by next to nothing, and Bi's in Bi₂Se₃ by over half.", "The gradients are those of the magnetic state, whose order, uneven filling of the orbitals or slight distortion can give a site a gradient or an asymmetry that the structure's symmetry forbids. Where it makes a site's atoms differ, the largest is given. An NQR line leaves out the hyperfine field of that order, which would split it.", "The remaining notes are on the crystal's structure and ground state.", "r²SCAN leaves the 4f electron of trivalent Ce at the Fermi level, which can make an insulator a metal. A partly filled 4f shell has several states in r²SCAN, and a calculation can end in one that is up to 0.1 eV per atom above the lowest.", "r²SCAN+rVV10 can choose the wrong magnetic order, or give one to a crystal that really has none."], "caution": "The crystal's structure or ground state is in some doubt; see the notes after the results.", "structure": {"cell": {"a": 4.645, "c": 24.211}, "sites": [["K", "3a", 0, 0, 0], ["Ce", "3b", 0, 0, 0.5], ["Te", "6c", 0, 0, 0.2395]], "relaxed_in": "r²SCAN+rVV10", "starting_structure": "a calculated one from the Open Quantum Materials Database"}, "values": {"sites": {"K": {"Vzz_1e21_V_per_m2": -0.65, "asymmetry": 0.0, "Vzz_axis": "along c", "isotope": "39K", "quadrupole_coupling_size_MHz": 0.951, "highest_NQR_line_MHz": 0.476}, "Ce": {"Vzz_1e21_V_per_m2": null}, "Te": {"Vzz_1e21_V_per_m2": 0.23, "asymmetry": 0.11}}}, "ground_state": {"method": "r²SCAN+rVV10", "program": "dft", "energy_above_hull_meV_per_atom": 0, "magnetic_order": "antiferromagnetic"}, "notes_on_the_results": {"notes": ["In 10²¹ V/m², Vzz comes out as +1.32 (asymmetry 0.05) at Ce. That isn't given as a value, since the f shell may be partly filled, and this calculation can't be relied on for which of its orbitals are filled.", "The remaining notes are on the crystal's structure and ground state.", "Beside the open 4f shell of trivalent Ce, the gap in r²SCAN+rVV10 usually opens at the 4f levels, and one of this size was typically a third of HSE06's in our tests."]}, "run_times": {"this_property": ["r²SCAN+rVV10 single point with electric field gradients (8 atoms, 128 k-points, spin-polarised): 48 s on 16 vCPUs (Intel Xeon)."]}}